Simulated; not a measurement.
{"formula": "MgMn2WO6", "space_group": "P2_1/c", "property": "orbital make-up of the electronic states", "method": {"name": "r²SCAN+U (U = 1.7 eV on Mn and 3 eV on W), with Löwdin's projections of the states", "program": "our DFT code", "known_error": "In our tests on eleven compounds of Cr to Ni, VASP's U, which acts on other orbitals than our DFT code's, gave the d states 1 to 9 points more of the valence edge, in one made the lowest empty state another band's, and moved the d states' centre up by up to 0.4 eV and the anion's p down by up to 0.6 in the five where those were compared, while another choice of orbitals often changes a share by 10 to 60% of itself."}, "notes": ["Our DFT code projects the states on free atoms' orbitals, made orthogonal by Löwdin's method, and our own script averages over energy, so counts and shares are approximate.", "A shell's centre is the mean energy of the middle 80% of its filled states, over all its element's atoms, and its marks are the means around their 10% and 90% points. Its count includes its share of the bonds, so a formally empty shell has one too.", "What a shell has below the lowest energy that is counted, as in the 2s bands of N, O and F, is left out, so its count can be short.", "Energies are from the valence-band top, and states are counted down to −12 eV. A shell may have gaps between its marks, so its centre is a mean and needn't be a level. Weight in a distant band can pull a mark far out, and the centre too.", "The U lowers the filled states of the shell that it acts on and raises the empty ones, so these figures depend on its size.", "The shares of the highest filled and the lowest empty state are means over any states that are degenerate with them. Those within 0.3 eV can differ, since a flatter band nearby can outweigh that state.", "The rest of the states lies in shells that aren't named, such as most elements' outer s, or in no orbital, as between the atoms. Most metals' empty p shells aren't projected on, so their neighbours' counts and shares take in part of that weight.", "These states are calculated without spin–orbit coupling, which would split W 5d.", "The remaining notes are on the crystal's structure and ground state.", "In our tests on oxides of divalent Mn or Ni, the gap in r²SCAN with a U was mostly too narrow, by up to 1.8 eV.", "With spin–orbit coupling a gap in r²SCAN+U is usually too narrow, so it needn't be nearer the real one than the gap without.", "r²SCAN+U can choose the wrong magnetic order, or give one to a crystal that really has none."], "values": {"filled_shells": {"Mn 3d": {"electrons_per_atom": 5.2, "centre_eV": -2.22, "lower_mark_eV": -4.6, "upper_mark_eV": -0.4}, "W 5d": {"electrons_per_atom": 3.0, "centre_eV": -5.29, "lower_mark_eV": -6.2, "upper_mark_eV": -2.6}, "O 2p": {"electrons_per_atom": 5.1, "centre_eV": -3.34, "lower_mark_eV": -5.8, "upper_mark_eV": -1.1}}, "shares_within_0.3_eV_of_the_valence_band_top_percent": {"O 2p": 51, "Mn 3d": 45, "W 5d": 1, "the rest": 3}, "shares_within_0.3_eV_of_the_conduction_band_bottom_percent": {"W 5d": 64, "O 2p": 22, "Mn 3d": 4, "the rest": 10}, "shares_of_the_highest_filled_state_percent": {"O 2p": 54, "Mn 3d": 44, "W 5d": 1, "the rest": 2}, "shares_of_the_lowest_empty_state_percent": {"W 5d": 66, "O 2p": 17, "Mn 3d": 3, "the rest": 13}}, "structure": {"cell": {"a": 5.212, "b": 5.395, "c": 9.237, "beta": 124.37}, "sites": [["Mg", "2a", 0, 0, 0], ["Mn", "4e", 0.2578, 0.0499, 0.7472], ["W", "2d", 0.5, 0, 0.5], ["O", "4e", 0.1433, 0.0559, 0.2618], ["O", "4e", 0.2521, 0.6816, 0.0563], ["O", "4e", 0.3963, 0.2011, 0.0692]], "relaxed_in": "r²SCAN+U (U = 1.7 eV on Mn and 3 eV on W)", "starting_structure": "a calculated one from the Open Quantum Materials Database"}, "ground_state": {"method": "r²SCAN+U", "program": "our DFT code", "energy_above_hull_meV_per_atom": 22, "magnetic_order": "antiferromagnetic"}, "run_times": {"this_property": ["Our DFT code, r²SCAN+U single point with density of states (20 atoms, 100 k-points, 968-point k-mesh for the density of states, spin-polarised): 3.0 min on 16 vCPUs (AMD EPYC)."]}}